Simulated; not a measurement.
{"formula": "CoPt3Cu2", "space_group": "Cmmm", "property": "orbital make-up of the electronic states", "method": {"name": "r²SCAN, with Löwdin's projections of the states", "program": "our DFT code", "known_error": "In our tests on 61 crystals, our DFT code and VASP agreed within 0.05 eV on a centre and 1 point on a share nine times in ten, but another choice of orbitals often changes a share by 10 to 60% of itself, and typically moves a centre by 0.1 eV, or by 0.3 for an early metal's d and 0.7 for a metal's p."}, "notes": ["Our DFT code projects the states on free atoms' orbitals, made orthogonal by Löwdin's method, and our own script averages over energy, so counts and shares are approximate.", "A shell's centre is the mean energy of the middle 80% of its filled states, over all its element's atoms, and its marks are the means around their 10% and 90% points. Its count includes its share of the bonds, so a formally empty shell has one too.", "Energies are from the Fermi level, and states are counted down to −12 eV. A shell may have gaps between its marks, so its centre is a mean and needn't be a level. Weight in a distant band can pull a mark far out, and the centre too.", "Densities of states are of both spins, and are converged to about 5%, except beside narrow peaks and in dips. Those at the Fermi level are averaged over about 0.1 eV, so beside a steep edge they take in its tail.", "The rest of the states lies in shells that aren't named, such as most elements' outer s, or in no orbital, as between the atoms. Most metals' empty p shells aren't projected on, so their neighbours' counts and shares take in part of that weight.", "These states are calculated without spin–orbit coupling, which would split Pt 5d.", "The remaining notes are on the crystal's structure and ground state.", "r²SCAN puts the magnetic metals Cr, Fe and Co too low in energy beside many of their compounds, so one that has been made can seem unstable, most of all where that element is among its competing phases.", "r²SCAN can give a metal moments that are too large, or that the real one lacks, and can choose the wrong order."], "structure": {"cell": {"a": 3.856, "b": 11.589, "c": 7.248}, "sites": [["Co", "4i", 0, 0.1682, 0], ["Pt", "4k", 0, 0, 0.2491], ["Pt", "8n", 0, 0.3334, 0.2473], ["Cu", "2b", 0.5, 0, 0], ["Cu", "2c", 0.5, 0, 0.5], ["Cu", "4j", 0, 0.1674, 0.5]], "relaxed_in": "r²SCAN", "starting_structure": "a calculated one from the Alexandria database"}, "values": {"filled_shells": {"Co 3d": {"electrons_per_atom": 7.6, "centre_eV": -2.81, "lower_mark_eV": -5.2, "upper_mark_eV": -0.6}, "Pt 5d": {"electrons_per_atom": 9.1, "centre_eV": -3.34, "lower_mark_eV": -5.7, "upper_mark_eV": -0.9}, "Cu 3d": {"electrons_per_atom": 9.7, "centre_eV": -2.46, "lower_mark_eV": -4.4, "upper_mark_eV": -1.0}}, "states_at_the_fermi_level_per_eV_per_atom": 0.45, "mean_states_per_eV_per_atom_in_ranges_from_the_fermi_level": {"−1.5 to 0 eV": 1.36, "−0.3 to 0 eV": 0.54, "0 to 0.3 eV": 0.55, "0 to 1.5 eV": 0.51}, "shares_at_the_fermi_level_percent": {"Pt 5d": 37, "Co 3d": 23, "Cu 3d": 14, "the rest": 26}, "states_at_the_fermi_level_per_eV_per_atom_of_its_element": {"Co 3d": 0.61, "Pt 5d": 0.33, "Cu 3d": 0.19}}, "ground_state": {"method": "r²SCAN", "program": "our DFT code", "energy_above_hull_meV_per_atom": 15, "magnetic_order": "antiferromagnetic"}, "notes_on_the_results": {"notes": ["Within 1.5 eV of the Fermi level the density of states, per eV and atom and averaged over about 0.1 eV, is highest (1.94) at the lower end of that range. Within 1.5 eV of the Fermi level it is lowest (0.28) at the upper end of that range."]}, "run_times": {"this_property": ["Our DFT code, r²SCAN single point with density of states, with its SCF unconverged (24 atoms, 10×10×10 k-mesh, 18×18×18 k-mesh for the density of states, spin-polarised): 13 min on 16 vCPUs (AMD EPYC).", "Our DFT code, r²SCAN single point with density of states (24 atoms, 10×10×10 k-mesh, 18×18×18 k-mesh for the density of states, spin-polarised): 29 min on 32 vCPUs (Intel Xeon).", "Together these used 19 vCPU-hours."]}}